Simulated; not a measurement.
{"formula": "Na3UNp2S6", "space_group": "C2/m", "property": "Bader charges", "method": {"name": "r²SCAN, with Bader's analysis of the density", "program": "our DFT code", "known_error": "In our tests on over 100 crystals, our DFT code's and VASP's mean charges of an element differed by 0.01 e in the median, and by about 0.3 e at most, in perchlorates, where our DFT code's match a calculation with all the electrons."}, "notes": ["A Bader charge is not an oxidation state: in a salt it's usually smaller, and in an alloy it also counts how the atoms share the space.", "Our own script averages the atoms' charges, and gives any maximum of the density on a bond between two like atoms of a non-metal or metalloid to those atoms.", "The values leave out spin–orbit coupling.", "The remaining notes are on the crystal's structure and ground state.", "A partly filled 5f shell has several states in r²SCAN, and a calculation can end in one that is up to 0.1 eV per atom above the lowest, with another gap and another ranking of the magnetic orders.", "The ground state's moments on uranium and neptunium are the spins alone, without the orbital moments that spin–orbit coupling brings. The real moments on uranium and neptunium, and their order, may be quite different, or they may vanish.", "r²SCAN puts the filled 5f levels of uranium and neptunium too high and the empty ones too low, so the real gap may be much wider than r²SCAN's.", "The ground state's two gaps alone don't show whether spin–orbit coupling has inverted the bands.", "With spin–orbit coupling a gap in r²SCAN is usually too narrow, unless the bands are inverted, so it needn't be nearer the real one than the gap without.", "r²SCAN can choose the wrong magnetic order, or give one to a crystal that really has none."], "structure": {"cell": {"a": 7.085, "b": 12.294, "c": 7.045, "beta": 109.52}, "sites": [["Na", "2a", 0, 0, 0], ["Na", "4g", 0, 0.3329, 0], ["U", "2d", 0, 0.5, 0.5], ["Np", "4h", 0, 0.1666, 0.5], ["S", "4i", 0.2463, 0, 0.7333], ["S", "8j", 0.244, 0.3335, 0.7342]], "relaxed_in": "r²SCAN", "starting_structure": "a calculated one from the Alexandria database"}, "values": {"mean_charges_e": {"Na": 0.87, "U": 1.94, "Np": 1.85, "S": -1.38}, "mean_basin_volumes_Å3": {"Na": 9.5, "U": 21.3, "Np": 21.1, "S": 32.8}}, "ground_state": {"method": "r²SCAN", "program": "our DFT code", "energy_above_hull_meV_per_atom": 1, "magnetic_order": "antiferromagnetic"}, "run_times": {"this_property": ["Our DFT code, r²SCAN single point with Bader charges (24 atoms, 75 k-points, spin-polarised): 2.0 min on 16 vCPUs (Intel Xeon)."]}}